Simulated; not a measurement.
{"formula": "Nd6WO12", "space_group": "R-3", "property": "effective masses", "method": {"name": "r²SCAN without spin–orbit coupling or phonons, as the bare bands' conductivity masses, averaged over each edge's carriers at 300 K", "program": "Our DFT code and BoltzTraP2 26.3.1"}, "notes": ["A carrier's mass is the harmonic mean over directions.", "The distance to the next band is the least at one k-point, among the states within 0.1 eV of the edge.", "Spin–orbit coupling on its heavy atoms can change the masses markedly.", "Real 4f levels, which are left out, can lie within the gap, and then take the place of a band edge.", "Coordinates of k are in the reciprocal axes of the conventional cell.", "The remaining notes are on the crystal's structure and ground state.", "Nd is calculated as trivalent, with its 4f electrons held in the core, so their moment and levels are left out. Its PAW file is pslibrary's, regenerated with an added f projector that was set by agreement with VASP.", "The gap in r²SCAN is usually too narrow, but the 4f levels that are left out, above all Pr's and Tb's, can really lie inside a wide gap, and make the real one narrower still.", "With spin–orbit coupling a gap in r²SCAN is usually too narrow, so it needn't be nearer the real one than the gap without.", "The ground state's values with spin–orbit coupling are our DFT code's without it, plus the changes that VASP finds in r²SCAN, since our DFT code can't add it with our PAW files that hold 4f electrons in the core."], "caution": "Some of these results are doubtful; see the notes after them.", "structure": {"cell": {"a": 10.142, "c": 9.729}, "sites": [["Nd", "18f", 0.0464, 0.2571, 0.6453], ["W", "3a", 0, 0, 0], ["O", "18f", 0.0368, 0.2259, 0.4031], ["O", "18f", 0.0396, 0.1777, 0.8918]], "relaxed_in": "r²SCAN", "starting_structure": "a calculated one from the Alexandria database"}, "values": {"electron_mass_mₑ": 9.7, "electron_masses_by_direction_mₑ": {"in the ab plane": 15, "along c": 5.7}, "electron_density_of_states_mass_mₑ": 14, "effective_density_of_conduction_states_at_300_K_per_cm3": 1.3e+21, "conduction_bottom_at": "zone-boundary point k = (0.5, 0.5, 0)", "distance_to_the_next_conduction_band_eV": 0.05, "hole_mass_mₑ": 3.6, "hole_masses_by_direction_mₑ": {"in the ab plane": 2.8, "along c": 9.9}, "hole_density_of_states_mass_mₑ": 11, "effective_density_of_valence_states_at_300_K_per_cm3": 9.1e+20, "valence_top_at": "near k = (0.5, −0.42, 0.17)", "distance_to_the_next_valence_band_eV": 0.0}, "ground_state": {"method": "r²SCAN", "program": "our DFT code", "energy_above_hull_meV_per_atom": 0, "magnetic_order_without_4f_moments": "none"}, "notes_on_the_results": {"notes": ["HSE06 puts the conduction bottom near k = (0, 0, 1), so the electrons' masses may differ from these.", "The remaining notes are on the crystal's structure and ground state.", "The ground state's band edges weren't searched for again with spin–orbit coupling, so its gap with that may be too wide."], "on_the_method": {"known_error": "We have no test on bands as narrow as its electrons' and holes', whose masses depend strongly on the functional, and whose real carriers often hop as small polarons."}}, "run_times": {"this_property": ["Our DFT code, r²SCAN single point with band energies, 6 runs (19 atoms, 54 k-points): from 7 s (bands at 261 k-points) to 56 s (bands at 320 k-points) on 16 vCPUs, summing to 2.4 min.", "Our DFT code, r²SCAN single point with band energies (19 atoms, 54 k-points, bands at 2 k-points): 16 s on 4 vCPUs (Intel Xeon).", "BoltzTraP2, band interpolation and Boltzmann transport (19 atoms, 8 bands, 628 irreducible k-points): 17 s on 4 vCPUs (Intel Xeon).", "Together these used 40 vCPU-minutes."]}}